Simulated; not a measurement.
{"material": "amorphous SiO₂/largely crystalline HfO₂ with an oxide layer of 50% Ga and 50% Sn, at 3.6×10¹⁴ cations/cm²", "family": "thinner and thicker dipole layers between amorphous silica and largely crystalline hafnia", "design": {"dopant": "Sn", "codopant": "Ga", "share": 50, "cations": 4}, "added_cations_1e14_per_cm2": {"Ga": 1.81, "Sn": 1.81}, "method": "Learned potentials made this structure. NEP89 quenched the two films, and PET-MAD relaxed them, and then, with every mass set to 25 u, melted the middle of the stack at 5000 K, held it at 3200 K for 4.5 ps, cooled it to 1400 K in 9 ps and then to 100 K, and relaxed it. r²SCAN at 500 eV (PAW, Γ point, dipole correction) then relaxed it for up to 12 steps, towards 0.12 eV/Å. Atoms tagged 0 stayed where the potentials put them, and those tagged 2 moved as one body. The undoped stacks' and crystalline oxides' values were calculated beforehand in the DFT code, with the same PAW files. A threshold shift is the vacuum step of a blank, which is the same stack with a layer of HfO₂, less this stack's. The blank's layer has as many cations as this one. What HSE06 adds to the blank is taken from a blank with eight. No cell was tested for whether bonds still join the silica to the hafnia.", "check_against_measurements": "At this dose the method failed its check. With La, Al and Y, mean shifts from the blank were 0.165 V off, where predicting no shift gives 0.166, though the three came out in the measured order. From the stack with no layer, which wasn't the check's zero, they were 0.05 V off. The measured values were interpolated or scaled from other doses, and the other elements and quantities are unchecked at this one. No measured shift was compared for Ga. No measured shift was compared for Sn.", "limits": "There is no silicon channel, gate metal or fixed charge, and the layer was put at the interface by hand. The potentials have no explicit long-range electrostatics. PET-MAD's energies favour large dipoles more than r²SCAN's do, so it probably exaggerates differences between layers. The slab's free faces can set its gap. The melt's height is fixed by an assumed volume for each oxide, which the added thickness mostly repeats.", "note": "This is one small glass. Its step scatters from glass to glass by 0.6 to 1.2 V, depending on the layer, so only the mean of many is a prediction. A state's shares are as the DFT code divides it among the atoms, and another division would give other shares.", "zero_of_the_shifts": "The blank only adds HfO₂ to HfO₂, which should shift nothing, yet its vacuum step lies 0.21 ± 0.05 V from that of the stack with no layer, for an unknown cause. So the zero of these shifts is unsure by about that much, and those from the blank were mostly more negative than the measured ones.", "threshold_shift_of_all_cells_V": {"mean": 0.028, "standard_error": 0.079, "cells": 119, "mean_from_the_stack_with_no_layer": 0.277}, "r2SCAN": {"vacuum_step_hafnia_less_silica_eV": -1.097, "slab_gap_eV": 2.911, "highest_filled_state_shares": {"Si": 0.0, "O": 0.95, "Hf": 0.05, "Ga": 0.0, "Sn": 0.0}, "lowest_empty_state_shares": {"Si": 0.05, "O": 0.54, "Hf": 0.05, "Ga": 0.01, "Sn": 0.35}, "threshold_shift_V": -0.876, "largest_force_left_eV_per_angstrom": 0.184, "dopants": {"Ga": {"effective_coordination_number": 3.79, "oxygen_bond_angstrom": 1.851, "share_of_its_oxygens_on_Si": 0.25, "share_of_its_oxygens_on_Hf": 0.88}, "Sn": {"effective_coordination_number": 4.81, "oxygen_bond_angstrom": 2.009, "share_of_its_oxygens_on_Si": 0.3, "share_of_its_oxygens_on_Hf": 0.8}}, "Si_O_Si_bridges": 42, "oxygens_on_one_Si": 12, "O_O_bonds": 0}, "structure_from_the_learned_potentials": {"cell_angstrom": [10.5, 10.5, 28.0], "elements": "Si O O O O O Si Si Si O O Si O O O O Si O Si O O Si Si O O O Si O O Si O O Si Si O Si O Si O O Si Si Si O O O O O Si O O O O O O O O O Si O O O Si O Si O Si O O O Si O Hf Hf Hf O O O O O O O O O O O O Hf Hf Hf O O Hf Hf Hf O Hf Hf O Hf Hf O O O O O Hf O O O Hf Hf O Hf O O O Hf O Hf O O O O O O O O Hf O O O O O O Hf Hf Hf O Hf O O O O O O O Ga Ga O Sn O O O Sn", "tags": "11100010111010010101100000010100011110001100100101010010101101101001010122221122211221111112112221212121112211112111221221111222221221212221112211111111111", "positions_angstrom": [[9.536, 6.452, 11.172], [8.9, 5.434, 10.064], [5.475, 9.353, 10.407], [1.648, 9.165, 5.781], [3.771, 7.743, 5.403], [7.476, 1.032, 6.044], [0.899, 2.515, 12.991], [8.667, 5.42, 8.457], [2.737, 3.228, 15.314], [9.942, 1.986, 13.364], [5.623, 3.726, 11.552], [5.131, 8.196, 6.19], [1.411, 7.791, 16.651], [7.151, 5.95, 8.337], [3.136, 3.356, 7.346], [8.835, 6.269, 12.624], [9.757, 3.975, 6.435], [2.583, 1.824, 16.132], [4.71, 3.02, 7.318], [1.992, 1.351, 12.775], [1.898, 4.384, 9.477], [0.182, 9.459, 6.397], [2.316, 7.725, 6.099], [6.136, 0.165, 8.066], [9.752, 8.157, 6.06], [8.655, 4.036, 7.623], [6.038, 0.501, 6.507], [3.105, 9.942, 11.411], [9.465, 2.635, 5.63], [1.564, 4.782, 11.003], [4.958, 1.707, 6.38], [1.26, 6.576, 5.68], [10.224, 6.617, 6.245], [4.126, 8.763, 11.041], [6.007, 1.85, 18.902], [5.237, 2.53, 10.479], [2.266, 4.384, 16.334], [5.891, 5.716, 7.348], [1.317, 1.88, 8.648], [0.708, 3.971, 7.152], [6.442, 10.433, 9.637], [3.245, 6.51, 12.737], [0.189, 0.71, 8.807], [9.818, 6.382, 7.816], [8.603, 9.845, 12.268], [0.458, 9.828, 7.973], [9.933, 0.17, 5.681], [6.331, 1.309, 10.513], [9.016, 1.282, 6.398], [0.91, 3.485, 11.696], [6.062, 6.858, 6.174], [10.296, 0.172, 10.308], [9.345, 1.273, 8.018], [4.539, 5.926, 8.24], [3.45, 7.716, 10.016], [2.402, 7.455, 7.71], [9.553, 8.015, 10.695], [9.585, 5.311, 5.507], [3.375, 0.89, 12.103], [2.948, 5.313, 11.697], [4.741, 8.423, 7.761], [4.305, 7.734, 12.311], [8.177, 9.363, 13.748], [5.104, 2.772, 8.863], [9.137, 9.577, 10.757], [5.697, 9.625, 5.684], [1.774, 3.389, 8.217], [0.603, 6.05, 11.178], [5.662, 4.224, 6.749], [7.736, 4.973, 18.058], [3.788, 7.325, 8.516], [7.918, 9.814, 9.733], [4.436, 4.413, 22.157], [7.936, 9.666, 22.175], [6.186, 1.749, 21.06], [7.936, 0.634, 20.783], [3.365, 9.615, 17.644], [5.29, 0.734, 16.018], [6.188, 8.372, 22.544], [4.437, 3.16, 20.572], [7.94, 8.415, 20.59], [6.801, 2.646, 14.045], [3.78, 1.965, 10.956], [6.184, 5.561, 22.59], [6.183, 0.315, 22.596], [9.389, 8.522, 14.436], [4.289, 9.064, 14.805], [0.887, 8.102, 14.831], [4.432, 8.159, 18.424], [6.138, 5.594, 17.183], [4.796, 7.113, 16.619], [4.436, 0.633, 20.775], [8.461, 6.386, 14.609], [0.275, 4.484, 16.075], [4.435, 9.668, 22.172], [0.936, 0.634, 20.776], [0.936, 4.415, 22.162], [7.873, 8.214, 18.218], [4.438, 8.413, 20.588], [6.689, 0.596, 17.468], [7.934, 4.413, 22.161], [1.99, 7.114, 13.496], [2.686, 0.318, 22.593], [7.798, 2.254, 16.838], [6.147, 6.921, 18.852], [9.674, 1.766, 18.958], [2.688, 7.003, 21.069], [9.682, 3.121, 22.536], [10.416, 2.347, 16.132], [10.371, 4.134, 17.947], [3.226, 10.381, 15.868], [1.043, 8.512, 18.414], [9.689, 8.374, 22.546], [5.311, 7.494, 14.705], [10.296, 6.308, 15.361], [8.941, 4.284, 14.961], [7.936, 5.889, 20.777], [9.685, 1.752, 21.064], [8.3, 9.918, 17.399], [9.687, 7.004, 21.07], [2.688, 5.562, 22.59], [2.756, 2.063, 18.857], [7.567, 7.18, 16.429], [9.737, 7.63, 18.788], [2.666, 7.345, 18.997], [2.687, 3.122, 22.528], [0.931, 3.161, 20.578], [9.687, 0.317, 22.597], [2.686, 1.75, 21.059], [7.935, 3.162, 20.575], [6.5, 5.462, 14.859], [9.686, 5.562, 22.59], [0.938, 5.886, 20.776], [6.055, 9.42, 18.409], [0.936, 8.412, 20.588], [0.945, 1.834, 17.884], [0.936, 9.668, 22.171], [6.187, 7.004, 21.068], [6.185, 3.12, 22.529], [8.74, 2.304, 14.939], [1.626, 9.895, 14.849], [4.882, 4.182, 17.583], [4.437, 5.886, 20.772], [2.686, 8.374, 22.542], [1.472, 3.457, 14.232], [4.133, 3.198, 14.534], [7.028, 8.172, 13.841], [4.399, 2.878, 18.689], [5.899, 1.049, 14.31], [4.316, 5.851, 13.796], [5.546, 4.141, 13.539], [7.643, 0.228, 14.501], [0.868, 10.422, 17.877], [4.567, 0.724, 13.169], [8.563, 3.317, 18.455]]}, "structure_after_r2SCAN": {"cell_angstrom": [10.5, 10.5, 28.0], "elements": "Si O O O O O Si Si Si O O Si O O O O Si O Si O O Si Si O O O Si O O Si O O Si Si O Si O Si O O Si Si Si O O O O O Si O O O O O O O O O Si O O O Si O Si O Si O O O Si O Hf Hf Hf O O O O O O O O O O O O Hf Hf Hf O O Hf Hf Hf O Hf Hf O Hf Hf O O O O O Hf O O O Hf Hf O Hf O O O Hf O Hf O O O O O O O O Hf O O O O O O Hf Hf Hf O Hf O O O O O O O Ga Ga O Sn O O O Sn", "tags": "11100010111010010101100000010100011110001100100101010010101101101001010122221122211221111112112221212121112211112111221221111222221221212221112211111111111", "positions_angstrom": [[9.688, 6.395, 11.129], [8.985, 5.408, 10.038], [5.634, 9.35, 10.347], [1.648, 9.165, 5.781], [3.771, 7.743, 5.403], [7.476, 1.032, 6.044], [1.378, 2.45, 13.0], [8.667, 5.42, 8.457], [3.223, 3.098, 15.253], [10.437, 1.864, 13.34], [5.884, 3.649, 11.483], [5.131, 8.196, 6.19], [2.081, 7.748, 16.386], [7.151, 5.95, 8.337], [3.136, 3.356, 7.346], [8.961, 6.2, 12.547], [9.757, 3.975, 6.435], [3.063, 1.65, 15.979], [4.71, 3.02, 7.318], [2.51, 1.327, 12.912], [1.927, 4.418, 9.42], [0.182, 9.459, 6.397], [2.316, 7.725, 6.099], [6.136, 0.165, 8.066], [9.752, 8.157, 6.06], [8.655, 4.036, 7.623], [6.038, 0.501, 6.507], [3.373, 9.789, 11.612], [9.465, 2.635, 5.63], [1.761, 4.731, 10.978], [4.958, 1.707, 6.38], [1.26, 6.576, 5.68], [10.224, 6.617, 6.245], [4.365, 8.676, 11.036], [6.74, 1.526, 18.696], [5.46, 2.461, 10.425], [2.752, 4.163, 16.372], [5.891, 5.716, 7.348], [1.317, 1.88, 8.648], [0.708, 3.971, 7.152], [6.614, 10.4, 9.579], [3.63, 6.364, 12.57], [0.189, 0.71, 8.807], [9.818, 6.382, 7.816], [8.693, 9.762, 12.227], [0.458, 9.828, 7.973], [9.933, 0.17, 5.681], [6.627, 1.316, 10.378], [9.016, 1.282, 6.398], [1.298, 3.364, 11.675], [6.062, 6.858, 6.174], [10.36, 0.159, 10.31], [9.345, 1.273, 8.018], [4.539, 5.926, 8.24], [3.526, 7.731, 10.029], [2.402, 7.455, 7.71], [9.749, 7.963, 10.664], [9.585, 5.311, 5.507], [3.802, 0.753, 12.172], [3.214, 5.245, 11.502], [4.741, 8.423, 7.761], [4.758, 7.542, 12.169], [8.506, 9.284, 13.766], [5.104, 2.772, 8.863], [9.252, 9.504, 10.722], [5.697, 9.625, 5.684], [1.774, 3.389, 8.217], [0.733, 5.924, 11.227], [5.662, 4.224, 6.749], [8.078, 4.48, 18.035], [3.788, 7.325, 8.516], [8.058, 9.69, 9.644], [5.183, 4.06, 21.954], [8.684, 9.312, 21.972], [6.933, 1.395, 20.857], [8.683, 0.28, 20.58], [3.936, 9.328, 17.714], [5.682, 0.469, 15.986], [6.935, 8.018, 22.341], [5.184, 2.807, 20.369], [8.687, 8.062, 20.387], [7.254, 2.556, 13.99], [4.087, 1.772, 10.949], [6.931, 5.207, 22.387], [6.93, -0.039, 22.393], [9.794, 8.416, 14.262], [4.469, 8.837, 14.773], [1.317, 8.038, 14.616], [5.142, 7.908, 18.288], [6.732, 5.334, 17.013], [5.449, 6.94, 16.467], [5.183, 0.279, 20.572], [8.937, 6.259, 14.56], [0.769, 4.427, 16.064], [5.183, 9.314, 21.969], [1.683, 0.281, 20.573], [1.683, 4.061, 21.959], [8.61, 7.951, 18.108], [5.186, 8.059, 20.386], [7.315, 0.246, 17.204], [8.682, 4.06, 21.958], [2.412, 7.091, 13.261], [3.433, -0.036, 22.39], [8.409, 1.942, 16.722], [6.839, 6.646, 18.686], [10.398, 1.488, 18.759], [3.435, 6.65, 20.866], [10.43, 2.768, 22.332], [10.944, 2.338, 16.082], [10.809, 4.127, 17.928], [3.458, 10.131, 15.94], [1.87, 8.32, 18.234], [10.436, 8.02, 22.343], [5.587, 7.355, 14.533], [10.853, 6.195, 15.126], [9.391, 4.201, 14.972], [8.684, 5.535, 20.574], [10.432, 1.398, 20.861], [8.964, 9.596, 17.158], [10.435, 6.651, 20.867], [3.435, 5.208, 22.387], [3.499, 1.763, 18.665], [8.325, 6.795, 16.439], [10.522, 7.438, 18.567], [3.372, 6.995, 18.78], [3.434, 2.768, 22.325], [1.679, 2.808, 20.375], [10.434, -0.037, 22.394], [3.433, 1.397, 20.856], [8.683, 2.808, 20.372], [6.919, 5.363, 14.71], [10.433, 5.208, 22.387], [1.685, 5.533, 20.573], [6.755, 9.168, 18.284], [1.684, 8.058, 20.385], [1.656, 1.715, 17.734], [1.683, 9.315, 21.968], [6.934, 6.65, 20.866], [6.932, 2.766, 22.326], [9.229, 2.222, 14.874], [1.941, 9.855, 14.703], [5.442, 3.901, 17.315], [5.185, 5.533, 20.568], [3.433, 8.02, 22.339], [1.966, 3.453, 14.185], [4.62, 3.028, 14.46], [7.349, 8.135, 13.995], [5.153, 2.576, 18.467], [6.259, 1.021, 14.342], [4.635, 5.645, 13.65], [5.988, 4.03, 13.452], [8.07, 0.15, 14.59], [1.684, 10.297, 17.489], [5.125, 0.563, 13.051], [9.178, 2.987, 18.314]]}, "run_times": ["melt and quench of 2 cells with the learned potential PET-MAD, 64 runs (155 atoms): 1,915 to 4,981 s each on 4 vCPUs (AMD EPYC, Intel Xeon).", "r²SCAN relaxation, 128 runs (155 atoms): 108 to 999 s each on 16 vCPUs (AMD EPYC, Intel Xeon).", "HSE06 single point, 4 runs (155 atoms): 549 to 798 s each on 16 vCPUs (AMD EPYC, Intel Xeon)."]}